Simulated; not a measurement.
{"formula": "Cr2AlC", "space_group": "P6_3/mmc", "property": "the elastic constants, and the bulk, shear and Young's moduli", "method": {"name": "small strains, starting from the crystal as relaxed in r²SCAN+D4", "program": "our DFT code", "run_in": "r²SCAN+D4", "as_run": ["Our DFT code strained the relaxed crystal, in r²SCAN+D4."], "in_general": "The cell is strained slightly along each independent direction, its atoms are relaxed, and the elastic constants are read from the stresses, in the ground state's own method and magnetic order. The moduli are Hill's means for a dense polycrystal at 0 K. They say how a perfect crystal gives at first, and nothing of when it yields or breaks. Our DFT code, VASP or ABINIT gives the forces and stresses, and our own scripts fit the constants to them. Outside our DFT code they also relax the atoms, and they correct VASP's stress for its cutoff."}, "notes": ["Our DFT code strained the relaxed crystal, in r²SCAN+D4."], "structure": {"cell": {"a": 2.842, "c": 12.752}, "sites": [["Cr", "4f", "1/3", "2/3", 0.5859], ["Al", "2c", "1/3", "2/3", 0.25], ["C", "2a", 0, 0, 0]], "relaxed_in": "r²SCAN+D4", "starting_structure": "a calculated one from the Materials Project"}, "values": {"bulk_modulus_in_GPa": 171, "shear_modulus_in_GPa": 137, "Young's_modulus_in_GPa": 325}, "notes_on_the_results": {"notes": ["Elastic constants in GPa (atoms relaxed under strains of about 2%, x along a and y in the plane of a and b, averaged over magnetic domains): C₁₁ = 355, C₁₂ = 66.1, C₁₃ = 85.7, C₃₃ = 357, C₄₄ = 134.", "A polycrystal, by Hill's mean: bulk modulus 171 GPa, shear modulus 137 GPa, Young's modulus 325 GPa, Poisson's ratio 0.18.", "A scan of these strained cells with the program dftd4 found no sharp step in D4."]}, "run_times": {"this_calculation": ["Our DFT code, r²SCAN+D4 relaxation in a fixed cell for the elastic constants, 7 runs (16 atoms, 2,016 k-points, spin-polarised): from 1.8 min (3 steps) to 11 min (5 steps) on 16 vCPUs, summing to 42 min.", "dftd4, D4 dispersion coefficients under strain (16 atoms): 1 s on 4 vCPUs (Intel Xeon).", "Together these used 11 vCPU-hours."]}}